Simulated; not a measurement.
{"formula": "YIrPdIn", "space_group": "F-43m", "property": "optical response and colour of a metal", "method": {"name": "r²SCAN", "program": "dft", "known_error": "In our tests on 21 metals, its reflectance near 633 nm missed the measured one by 4 percentage points in the median, but by 19 to 28 in copper, TiN and AuAl₂, and in an earlier test by 38 in VN."}, "notes": ["The spectrum is that of independent particles, without local fields or spin–orbit coupling. The free electrons' damping isn't calculated, but taken as 0.1 eV. The transitions between bands are smeared by 0.1 eV, and their lifetimes, which would smooth peaks and dips, are left out.", "A reflectance is a flat surface's at normal incidence, and the colour is that of its mirror reflection in daylight. They and ε are means over polarisations. The film is free-standing and has that mean ε, and the sunlight is AM1.5G. The sphere is far smaller than the wavelength, and a value for a range is a mean over photon energy.", "The lowest plasmon is taken as the first energy at which ε₁ rises through zero with an ε₂ under 2, or under 5 if that zero is sharp. The strongest peak of energy loss can lie far higher. Over 8 eV ε₁ often grazes zero, so the plasmon can be many eV wide, and another zero could have counted. Its energy hasn't been tested against measurement."], "values": {"unscreened_plasma_energy_of_free_electrons_eV": 5.35, "lowest_plasmon_eV": 12.44, "interband_onset_eV": null, "reflectance_percent": {"450 nm": 44, "550 nm": 42, "633 nm": 52, "650 nm": 55}, "permittivity_at_633_nm": {"ε1": -4.0, "ε2": 9.6}, "interband_ε2": {"0.5 eV": 65, "0.75 eV": 49, "1 eV": 41, "1.25 eV": 17, "1.5 eV": 14, "2 eV": 9.1, "3 eV": 10, "5 eV": 7.5}, "plasmonic_quality_−ε1/ε2_at_633_nm": 0.42, "colour_CIELAB": {"L*": 72, "a*": 6, "b*": 1, "C*": 6}, "sunlight_absorbed_by_an_opaque_piece_percent": 38, "daylight_through_a_10_nm_film_percent": 40, "absorption_of_a_small_sphere_in_water_um2_per_um3": {"400 to 700 nm": 23, "700 to 1350 nm": 5.7}, "mean_interband_ε2_from_800_to_2500_nm": 35}, "structure": {"cell": {"a": 6.689}, "sites": [["Y", "4a", 0, 0, 0], ["Ir", "4c", 0.25, 0.25, 0.25], ["Pd", "4d", 0.75, 0.75, 0.75], ["In", "4b", 0.5, 0.5, 0.5]], "relaxed_in": "r²SCAN", "starting_structure": "a calculated one from the Alexandria database"}, "ground_state": {"method": "r²SCAN", "program": "dft", "energy_above_hull_meV_per_atom": 99, "magnetic_order": "none"}, "notes_on_the_results": {"notes": ["The mean ε₁ first rises through zero at 2.26 eV, but with an ε₂ of 10 that is too damped to count as a plasmon. The lowest zero that is sharp, or has little loss, is the plasmon at 12.44 eV.", "Up to 8 eV, the mean ε₂ of the transitions between bands has local peaks of 12 at 2.5 eV and 9.7 at 5.5 eV. It is already over 1 at 0.3 eV, the lowest energy that is looked at, so no onset is given. A clear window, in which it stays under 1 just above the plasmon, is looked for only where the plasmon lies under 5 eV.", "Between 0.5 and 5 eV, a small sphere of it in water absorbs with its most prominent peak at 4.64 eV, where its cross-section for each volume is 50 μm² per μm³ and ε is 0.77 + 7.4i. The sphere's plasmon needs ε₁ near −3.5 and a small ε₂."]}, "run_times": {"this_property": ["r²SCAN single point with independent-particle optics (4 atoms, 9×9×9 k-mesh, 69 bands, k·p interpolation between the k-points): 40 s on 4 vCPUs (Intel Xeon)."]}}